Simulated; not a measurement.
{"formula": "InBF4", "space_group": "Pmn2_1", "property": "dielectric response", "method": {"name": "r²SCAN perturbation theory, at 0 K", "program": "dft", "known_error": "In our tests against measurements, in r²SCAN, electronic permittivities of main-group and closed-shell compounds were typically 4% too high (65 crystals)."}, "notes": ["The indices and the reflectance, at normal incidence, hold well below the gap and above the vibrations, and the polarisability is by Clausius and Mossotti's relation. A single permittivity is a mean over directions, and the single index and the reflectance follow from the mean electronic permittivity. The principal indices are listed lowest first, and the birefringence is their spread.", "Tensors have x along a and y in the plane of a and b, and a Born tensor is that of the atom at its site's listed position, with a row for each direction of the field. An element's sites are numbered in the structure's order.", "The listed frequencies are harmonic, at Γ and transverse, with each degenerate set given once, and a negative one is imaginary. Stability away from Γ wasn't calculated.", "The remaining notes are on the crystal's structure and ground state.", "The gap of a halide in r²SCAN is typically 25 to 35% too narrow, by our tests."], "caution": "Some of these results are doubtful; see the notes after them.", "values": {"static_permittivity": null, "electronic_permittivity": 2.36, "ionic_permittivity": null, "refractive_index": 1.54, "principal_refractive_indices": [1.53, 1.54, 1.542], "birefringence": 0.012, "reflectance_below_the_gap": 0.045, "electronic_polarisability_Å3_per_formula_unit": 7.57, "static_permittivity_tensor": null, "electronic_permittivity_tensor": [[2.38, 0, 0], [0, 2.34, 0], [0, 0, 2.37]], "born_charges_e": [{"site": "In", "mean": 1.75, "tensor": [[1.72, 0, 0], [0, 1.63, 0.14], [0, 0.17, 1.91]]}, {"site": "B", "mean": 2.52, "tensor": [[2.57, 0, 0], [0, 2.41, 0.23], [0, -0.06, 2.57]]}, {"site": "F1", "mean": -1.06, "tensor": [[-0.54, 0, 0], [0, -1.35, 0.17], [0, 0.2, -1.29]]}, {"site": "F2", "mean": -1.08, "tensor": [[-0.52, 0, 0], [0, -1.24, -0.68], [0, -0.62, -1.49]]}, {"site": "F3", "mean": -1.06, "tensor": [[-1.62, -0.03, 0.1], [-0.03, -0.72, 0.13], [0.19, 0.22, -0.85]]}], "infrared_active_frequencies_cm-1": [20, 31, 36, 46, 50, 51, 63, 64, 66, 98, 101, 330, 361, 366, 505, 508, 508, 528, 533, 764, 764, 994, 1002, 1035, 1042, 1051], "permittivity_that_each_adds": null, "other_optical_frequencies_cm-1": [-25, 29, 65, 89, 332, 503, 1061], "highest_polar_longitudinal_frequency_cm-1": 1123}, "structure": {"cell": {"a": 7.422, "b": 4.93, "c": 5.549}, "sites": [["In", "2a", 0, 0.2851, 0], ["B", "2a", 0, 0.7568, 0.5025], ["F", "2a", 0, 0.4744, 0.5361], ["F", "2a", 0, 0.8783, 0.7328], ["F", "4b", 0.1533, 0.8361, 0.3737]], "relaxed_in": "r²SCAN", "starting_structure": "a calculated one from the Alexandria database"}, "ground_state": {"method": "r²SCAN", "program": "dft", "energy_above_hull_meV_per_atom": 16, "magnetic_order": "none"}, "notes_on_the_results": {"notes": ["The static permittivity is too unsure to count as a result. A polar vibration, at 20 cm⁻¹, is too near zero to tell whether the crystal would distort, since for such a vibration a real frequency under 29 cm⁻¹ can't be told from an imaginary one. As calculated, the static permittivity would be 18.8 along a, 8.93 along b and 12.4 along c, with a mean of 13.4.", "The lowest optical vibration's kinetic energy is 99% F, and the highest one's 81% B and 19% F.", "By site, the lowest vibration's kinetic energy is 49% F3, 36% F1 and 15% F2.", "The remaining notes are on the crystal's structure and ground state.", "The crystal's relaxation moved far from the starting structure.", "The crystal lies 16 meV per atom above another structure of this formula, a measured one (COD 1511123) in space group Pnma."]}, "run_times": {"this_property": ["r²SCAN DFPT Γ-point phonons, permittivity and Born charges with their ground state (12 atoms, 54 k-points, further k-points of its own for the field's response): 35 s on 16 vCPUs (Intel Xeon)."]}}